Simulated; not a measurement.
{"formula": "Ge", "space_group": "I4/mmm", "property": "optical response and colour of a metal", "method": {"name": "r²SCAN", "program": "dft", "known_error": "In our tests on 21 metals, its reflectance near 633 nm missed the measured one by 4 percentage points in the median, but by 19 to 28 in copper, TiN and AuAl₂, and in an earlier test by 38 in VN."}, "notes": ["The spectrum is that of independent particles, without local fields or spin–orbit coupling. The free electrons' damping isn't calculated, but taken as 0.1 eV. The transitions between bands are smeared by 0.1 eV, and their lifetimes, which would smooth peaks and dips, are left out.", "A reflectance is a flat surface's at normal incidence, and the colour is that of its mirror reflection in daylight. They and ε are means over polarisations. The film is free-standing and has that mean ε, and the sunlight is AM1.5G. The sphere is far smaller than the wavelength, and a value for a range is a mean over photon energy."], "caution": "Some of these results are doubtful; see the notes after them.", "values": {"unscreened_plasma_energy_of_free_electrons_eV": null, "polarisation_of_plasmon_and_onset": "none, as they are those of the mean ε", "lowest_plasmon_eV": null, "interband_onset_eV": 0.34, "reflectance_percent": {"450 nm": 52, "550 nm": 46, "633 nm": 42, "650 nm": 41}, "permittivity_at_633_nm": {"ε1": 21, "ε2": 4.8}, "interband_ε2": {"0.5 eV": 1.9, "0.75 eV": 2.3, "1 eV": 2.2, "1.25 eV": 2.2, "1.5 eV": 2.7, "2 eV": 5.3, "3 eV": 20, "5 eV": 14}, "colour_CIELAB": {"L*": 73, "a*": -1, "b*": -6, "C*": 6}, "sunlight_absorbed_by_an_opaque_piece_percent": 58, "daylight_through_a_10_nm_film_percent": 27, "width_of_hyperbolic_range_eV": 0.0, "absorption_of_a_small_sphere_in_water_um2_per_um3": {"400 to 700 nm": 4.7, "700 to 1350 nm": 0.85}, "mean_interband_ε2_from_800_to_2500_nm": 2.3}, "structure": {"cell": {"a": 6.947, "c": 4.01}, "sites": [["Ge", "8h", 0.1787, 0.1787, 0]], "relaxed_in": "r²SCAN", "starting_structure": "a calculated one from the Alexandria database"}, "ground_state": {"method": "r²SCAN", "program": "dft", "energy_above_hull_meV_per_atom": 102, "magnetic_order": "none"}, "notes_on_the_results": {"notes": ["In this method it is a semimetal, whose few free carriers depend on how the Fermi level is smeared. Their plasma energy comes out about 0.5 eV (0.5 across c and 0.3 along c), which is too rough to count as a value, and the plasmon gets none either.", "Up to 8 eV, the mean ε₂ of the transitions between bands has local peaks of 26 at 2.8 eV and 23 at 3.6 eV. It first reaches 1 at 0.34 eV.", "At 633 nm, depending on the polarisation, it reflects 43% across c and 40% along c, a contrast of 4 points by the unrounded values.", "The absorption of a small sphere of it in water has no strong, clear peak between 0.5 and 5 eV, but rises to 38 μm² per μm³ by 5 eV. The sphere's plasmon needs ε₁ near −3.5 and a small ε₂.", "From 3.83 eV to 3.98 eV, ε₁ is negative for one polarisation and positive for another. But to count as hyperbolic it has to be larger in size than ε₂ in both, and no such range is 0.05 eV wide. Within that stretch it comes nearest at 3.92 eV, where ε is −0.15 + 17i across c and 4.6 + 26i along c.", "The remaining notes are on the crystal's structure and ground state.", "Another structure of this formula, a measured one (COD 9011999) in space group Fd-3m, lies 100 meV per atom below the crystal.", "The ground state's bands, in r²SCAN, touch or overlap only slightly, and that functional can close a real gap."]}, "run_times": {"this_property": ["r²SCAN single point with independent-particle optics (4 atoms, 768 k-points, 384-point k-mesh for the optics, 57 bands, k·p interpolation between the k-points): 36 s on 4 vCPUs (Intel Xeon)."]}}